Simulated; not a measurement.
{"formula": "NiRuAs4", "space_group": "P2/m", "property": "magnetic moments under pressure", "method": {"name": "r²SCAN, from cells of slightly less and more volume with the shape and atoms relaxed, at 0 K", "program": "dft", "known_error": "In our tests of r²SCAN on three strongly magnetic metals, the net moment's fall with pressure was within 12% of the measured one in two of them, but three times too small in YFe₂, and in 29 crystals whose d ln m/d ln V was 1 or more, another meta-GGA found no magnetic order in half, and typically differed by a factor of two in the rest."}, "caution": "The crystal's structure or ground state is in some doubt; see the notes after the results.", "values": {"log_moment_slope_with_log_volume": 3.78, "hydrostatic_bulk_modulus_GPa": 126}, "structure": {"cell": {"a": 5.196, "b": 3.189, "c": 6.025, "beta": 90.07}, "sites": [["Ni", "1a", 0, 0, 0], ["Ru", "1h", 0.5, 0.5, 0.5], ["As", "2m", 0.1751, 0, 0.6364], ["As", "2n", 0.3117, 0.5, 0.1277]], "relaxed_in": "r²SCAN", "starting_structure": "a calculated one, made by putting other elements into a structure from the Materials Project or the Crystallography Open Database and relaxing it with the learned potential PET-OMat"}, "ground_state": {"method": "r²SCAN", "program": "dft", "energy_above_hull_meV_per_atom": 42, "magnetic_order": "ferromagnetic", "kind_of_order_is_decided_in_this_method": false}, "notes_on_the_results": {"notes": ["With 2% less and more volume (steps of 0.02 in ln V), and the shape and atoms relaxed, in the same magnetic order, the pressure changes by +2.62 and −2.42 GPa, which is a bulk modulus of 126 GPa. Each 1% of volume changes a by 0.03%, b by 0.76% and c by 0.21%, and the angles too.", "The integral of the spin density's size, which is 0.08 μB per atom, changes by −9.08% when squeezed and by +6.06% when stretched, so d ln m/d ln V is 3.78. The net moment changes by −0.035 and +0.022 μB per formula unit.", "The remaining notes are on the crystal's structure and ground state.", "The magnetic order is undecided, since the lowest states are too close to rank with confidence. DFT often gives a metal weak moments that the real one lacks, so this one's may not be real.", "The ground state leaves out spin–orbit coupling, which is strong on Ru, and can change or remove the moments, and with them the order and any gap."]}, "run_times": {"this_property": ["r²SCAN relaxation in a fixed cell, 7 runs (6 atoms, 840 k-points, spin-polarised): from 21 s (3 steps) to 37 s (4 steps) on 16 vCPUs (AMD EPYC), summing to 3.4 min."]}}